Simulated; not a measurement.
{"material": "amorphous SiO₂/largely crystalline HfO₂ with an oxide layer of 75% Be and 25% Sc", "family": "dipole layers between amorphous silica and largely crystalline hafnia", "design": {"dopant": "Sc", "codopant": "Be", "share": 75}, "added_cations_1e14_per_cm2": {"Be": 5.44, "Sc": 1.81}, "method": "Learned potentials made this structure. NEP89 quenched the two films, and PET-MAD relaxed them, and then, with every mass set to 25 u, melted the middle of the stack at 5000 K, held it at 3200 K for 4.5 ps, cooled it to 1400 K in 9 ps and then to 100 K, and relaxed it. r²SCAN at 500 eV (PAW, Γ point, dipole correction) then relaxed it for up to 12 steps, towards 0.12 eV/Å. Atoms tagged 0 stayed where the potentials put them, and those tagged 2 moved as one body. The undoped stacks' and crystalline oxides' values were calculated beforehand in the DFT code, with the same PAW files. A threshold shift is the vacuum step of a blank, which is the same stack with a layer of HfO₂, less this stack's.", "check_against_measurements": "This method missed its check: for six elements, differences between mean shifts were 0.32 V off, where 0.25 was allowed and predicting no change gives 0.44. That supports a large change's direction, and not its size. The other quantities are unchecked. No measured shift was compared for Be. Measured with Sc alone, in other stacks: −0.05 V for a whole film of its oxide, with fixed charge taken out (Adachi et al., ECS Transactions 11(4), 157, 2007).", "limits": "There is no silicon channel, gate metal or fixed charge, and the layer was put at the interface by hand. The potentials have no explicit long-range electrostatics. PET-MAD's energies favour large dipoles more than r²SCAN's do, so it probably exaggerates differences between layers. The slab's free faces can set its gap. The melt's height is fixed by an assumed volume for each oxide, which the added thickness mostly repeats.", "note": "This is one small glass. Its step scatters from glass to glass by 0.6 to 1.2 V, depending on the layer, so only the mean of many is a prediction. A state's shares are as the DFT code divides it among the atoms, and another division would give other shares.", "zero_of_the_shifts": "The blank only adds HfO₂ to HfO₂, which should shift nothing, yet its vacuum step lies 0.26 ± 0.05 V from that of the stack with no layer, for an unknown cause. So the zero of these shifts is unsure by about that much, and those from the blank were mostly more negative than the measured ones.", "threshold_shift_of_all_cells_V": {"mean": 0.051, "standard_error": 0.065, "cells": 128, "mean_from_the_stack_with_no_layer": 0.316}, "r2SCAN": {"vacuum_step_hafnia_less_silica_eV": -1.717, "slab_gap_eV": 3.872, "highest_filled_state_shares": {"Si": 0.03, "O": 0.94, "Hf": 0.02, "Be": 0.02, "Sc": 0.0}, "lowest_empty_state_shares": {"Si": 0.0, "O": 0.39, "Hf": 0.58, "Be": 0.0, "Sc": 0.02}, "threshold_shift_V": 0.244, "largest_force_left_eV_per_angstrom": 0.069, "dopants": {"Be": {"effective_coordination_number": 3.25, "oxygen_bond_angstrom": 1.586, "share_of_its_oxygens_on_Si": 0.21, "share_of_its_oxygens_on_Hf": 0.79}, "Sc": {"effective_coordination_number": 4.87, "oxygen_bond_angstrom": 2.091, "share_of_its_oxygens_on_Si": 0.1, "share_of_its_oxygens_on_Hf": 0.8}}, "Si_O_Si_bridges": 44, "oxygens_on_one_Si": 8, "O_O_bonds": 0}, "structure_from_the_learned_potentials": {"cell_angstrom": [10.5, 10.5, 28.0], "elements": "Si Si O O O O O Si O O Si O O O Si O O O Si O O Si Si O O O O Si O O O O Si O Si O Si O Si O O O O O Si O Si Si Si O O Si Si O O O O O O Si O O O O O Si O Si Si O Si O O O O Hf O Hf Hf Hf O O O O O O Hf Hf Hf O O O Hf Hf Hf O O O O O Hf O O O O Hf Hf O O Hf O Hf O O O Hf Hf O O O Hf Hf O O Hf O Hf Hf O Hf O Hf O O O O O O O O O O O O O O Be O Be O O Be O O O Be Be Sc Sc Be O", "tags": "00011101010000001100100100011011000111101101111110000000010110110001011022212212211211211212211211212222111122221212121212111122212211111111222211111111111111111", "positions_angstrom": [[7.484, 8.54, 6.364], [7.099, 0.85, 6.352], [1.597, 6.34, 6.021], [5.936, 0.465, 12.275], [2.866, 4.62, 12.228], [8.464, 0.241, 11.592], [4.735, 9.194, 9.03], [3.143, 8.208, 11.778], [6.748, 2.186, 5.486], [0.492, 1.132, 11.459], [2.865, 2.581, 6.488], [6.34, 3.605, 7.596], [8.898, 7.745, 6.41], [1.711, 3.65, 6.052], [1.023, 4.974, 6.663], [5.766, 0.5, 7.252], [3.572, 4.674, 9.72], [8.985, 3.928, 15.963], [5.43, 6.338, 6.127], [4.28, 2.982, 5.848], [7.141, 2.45, 11.001], [6.027, 9.98, 8.502], [9.657, 0.68, 8.182], [9.871, 3.358, 11.642], [5.428, 6.012, 7.742], [2.886, 7.628, 7.978], [1.308, 4.886, 8.265], [3.768, 3.217, 12.276], [1.535, 6.183, 10.492], [9.919, 5.189, 6.471], [6.679, 0.255, 9.734], [9.702, 6.275, 12.29], [6.574, 5.019, 8.379], [10.076, 2.051, 8.977], [5.82, 3.424, 6.055], [1.471, 3.22, 10.138], [6.99, 0.864, 11.175], [10.486, 1.929, 14.423], [3.003, 5.612, 10.918], [6.456, 7.503, 5.697], [4.023, 9.279, 12.558], [9.67, 5.127, 9.974], [7.07, 8.876, 7.912], [3.957, 6.868, 11.256], [6.565, 3.921, 11.322], [6.328, 4.724, 9.936], [9.295, 4.877, 11.531], [5.111, 10.128, 13.402], [9.149, 9.381, 10.796], [3.097, 2.569, 8.088], [2.08, 8.963, 5.892], [1.762, 10.338, 6.722], [2.645, 7.499, 6.373], [8.332, 1.097, 7.372], [2.472, 10.2, 8.166], [7.482, 9.965, 5.552], [10.321, 6.966, 8.422], [2.554, 8.843, 10.396], [4.007, 6.961, 5.684], [0.493, 5.801, 9.334], [5.317, 3.769, 12.349], [2.395, 1.121, 5.968], [9.491, 9.963, 9.306], [3.724, 2.381, 10.849], [0.201, 0.15, 7.052], [9.241, 6.435, 7.3], [7.943, 5.784, 7.992], [0.16, 2.389, 10.531], [3.154, 8.936, 8.9], [10.304, 9.084, 11.919], [2.977, 3.154, 9.589], [5.884, 4.93, 5.399], [5.717, 4.182, 20.584], [5.72, 7.683, 20.578], [8.245, 0.689, 20.778], [6.154, 7.543, 18.292], [8.242, 7.687, 20.775], [4.461, 0.682, 22.161], [6.292, 1.107, 18.153], [9.71, 4.185, 22.173], [2.991, 7.679, 20.768], [1.594, 5.908, 18.967], [0.526, 9.512, 14.364], [0.47, 0.695, 20.58], [1.194, 7.473, 16.993], [6.588, 2.6, 16.665], [4.462, 4.18, 22.167], [3.029, 1.079, 17.644], [0.318, 7.489, 13.645], [5.751, 2.434, 22.541], [4.087, 4.951, 18.34], [0.466, 4.183, 20.59], [9.711, 7.686, 22.162], [9.116, 1.808, 15.909], [4.879, 3.858, 16.771], [3.311, 2.428, 22.596], [2.415, 0.479, 15.805], [9.653, 2.374, 17.982], [0.502, 9.437, 22.524], [6.072, 9.041, 14.153], [1.879, 9.433, 21.057], [0.468, 7.681, 20.58], [2.995, 0.686, 20.771], [3.312, 9.43, 22.582], [3.418, 2.635, 16.056], [0.009, 0.485, 18.54], [7.814, 4.284, 17.705], [7.742, 4.798, 12.01], [8.561, 5.94, 22.595], [9.714, 0.686, 22.165], [5.721, 0.693, 20.582], [1.875, 2.433, 21.07], [0.489, 5.729, 14.65], [5.75, 9.434, 22.529], [6.381, 5.213, 16.736], [7.127, 5.935, 21.067], [10.122, 0.42, 13.129], [8.242, 4.186, 20.787], [3.094, 2.58, 13.596], [3.312, 5.935, 22.593], [2.885, 6.345, 17.35], [7.129, 9.437, 21.065], [9.545, 5.508, 18.118], [8.693, 7.956, 13.83], [7.714, 9.16, 15.092], [7.223, 2.71, 19.045], [4.459, 7.68, 22.157], [1.874, 5.93, 21.069], [8.563, 9.436, 22.593], [10.489, 7.242, 18.476], [0.501, 5.937, 22.541], [7.127, 2.436, 21.072], [9.56, 9.148, 18.53], [10.479, 0.388, 16.55], [8.436, 0.417, 14.417], [3.553, 5.268, 15.747], [4.324, 7.605, 17.648], [6.896, 9.416, 18.95], [1.799, 10.123, 18.612], [1.71, 2.306, 18.883], [8.563, 2.435, 22.601], [5.75, 5.934, 22.533], [0.503, 2.432, 22.544], [2.991, 4.182, 20.784], [2.048, 7.61, 12.802], [7.077, 5.927, 19.006], [1.061, 10.374, 15.561], [4.586, 2.567, 18.5], [3.4, 1.444, 14.873], [4.692, 0.115, 17.641], [1.071, 4.222, 16.533], [10.302, 4.785, 15.728], [8.143, 8.143, 10.994], [4.618, 0.652, 14.472], [7.856, 0.244, 16.994], [8.542, 7.438, 12.296], [4.522, 3.905, 19.396], [0.51, 3.899, 18.423], [2.21, 4.09, 14.886], [8.097, 9.387, 17.873], [7.561, 8.15, 16.885]]}, "structure_after_r2SCAN": {"cell_angstrom": [10.5, 10.5, 28.0], "elements": "Si Si O O O O O Si O O Si O O O Si O O O Si O O Si Si O O O O Si O O O O Si O Si O Si O Si O O O O O Si O Si Si Si O O Si Si O O O O O O Si O O O O O Si O Si Si O Si O O O O Hf O Hf Hf Hf O O O O O O Hf Hf Hf O O O Hf Hf Hf O O O O O Hf O O O O Hf Hf O O Hf O Hf O O O Hf Hf O O O Hf Hf O O Hf O Hf Hf O Hf O Hf O O O O O O O O O O O O O O Be O Be O O Be O O O Be Be Sc Sc Be O", "tags": "00011101010000001100100100011011000111101101111110000000010110110001011022212212211211211212211211212222111122221212121212111122212211111111222211111111111111111", "positions_angstrom": [[7.484, 8.54, 6.364], [7.099, 0.85, 6.352], [1.597, 6.34, 6.021], [6.1, 0.471, 12.207], [3.019, 4.627, 12.166], [8.603, 0.227, 11.486], [4.735, 9.194, 9.03], [3.282, 8.225, 11.734], [6.748, 2.186, 5.486], [0.648, 1.096, 11.321], [2.865, 2.581, 6.488], [6.34, 3.605, 7.596], [8.898, 7.745, 6.41], [1.711, 3.65, 6.052], [1.023, 4.974, 6.663], [5.766, 0.5, 7.252], [3.618, 4.71, 9.646], [9.235, 3.948, 15.728], [5.43, 6.338, 6.127], [4.28, 2.982, 5.848], [7.287, 2.452, 10.921], [6.027, 9.98, 8.502], [9.657, 0.68, 8.182], [9.961, 3.318, 11.625], [5.428, 6.012, 7.742], [2.886, 7.628, 7.978], [1.308, 4.886, 8.265], [3.898, 3.197, 12.167], [1.588, 6.185, 10.477], [9.919, 5.189, 6.471], [6.736, 0.259, 9.689], [9.805, 6.246, 12.232], [6.574, 5.019, 8.379], [10.076, 2.051, 8.977], [5.82, 3.424, 6.055], [1.538, 3.253, 10.136], [7.135, 0.867, 11.1], [10.698, 1.93, 14.218], [3.083, 5.644, 10.858], [6.456, 7.503, 5.697], [4.169, 9.31, 12.484], [9.718, 5.086, 9.953], [7.07, 8.876, 7.912], [4.062, 6.888, 11.163], [6.678, 3.897, 11.287], [6.371, 4.726, 9.939], [9.382, 4.838, 11.515], [5.274, 10.142, 13.324], [9.227, 9.326, 10.719], [3.097, 2.569, 8.088], [2.08, 8.963, 5.892], [1.762, 10.338, 6.722], [2.645, 7.499, 6.373], [8.332, 1.097, 7.372], [2.472, 10.2, 8.166], [7.482, 9.965, 5.552], [10.321, 6.966, 8.422], [2.59, 8.853, 10.405], [4.007, 6.961, 5.684], [0.52, 5.812, 9.329], [5.441, 3.708, 12.314], [2.395, 1.121, 5.968], [9.52, 9.916, 9.232], [3.846, 2.401, 10.736], [0.201, 0.15, 7.052], [9.241, 6.435, 7.3], [7.943, 5.784, 7.992], [0.242, 2.384, 10.48], [3.154, 8.936, 8.9], [10.425, 9.02, 11.789], [3.026, 3.192, 9.55], [5.884, 4.93, 5.399], [6.043, 4.23, 20.299], [6.045, 7.731, 20.293], [8.57, 0.737, 20.494], [6.42, 7.581, 18.061], [8.567, 7.735, 20.49], [4.786, 0.73, 21.877], [6.555, 1.115, 17.914], [10.036, 4.233, 21.888], [3.316, 7.727, 20.484], [1.912, 5.973, 18.675], [0.695, 9.486, 14.226], [0.796, 0.743, 20.295], [1.472, 7.486, 16.663], [6.874, 2.572, 16.386], [4.788, 4.228, 21.882], [3.292, 1.083, 17.419], [0.469, 7.481, 13.533], [6.076, 2.482, 22.256], [4.371, 4.972, 18.049], [0.792, 4.231, 20.306], [10.036, 7.734, 21.877], [9.334, 1.835, 15.681], [5.152, 3.841, 16.485], [3.637, 2.476, 22.311], [2.633, 0.452, 15.614], [9.926, 2.406, 17.759], [0.828, 9.485, 22.24], [6.221, 9.047, 14.073], [2.204, 9.481, 20.772], [0.794, 7.729, 20.295], [3.32, 0.734, 20.486], [3.637, 9.478, 22.298], [3.633, 2.635, 15.865], [0.24, 0.497, 18.299], [8.092, 4.32, 17.455], [7.838, 4.763, 12.005], [8.886, 5.989, 22.31], [10.04, 0.734, 21.88], [6.047, 0.741, 20.297], [2.2, 2.481, 20.785], [0.719, 5.681, 14.441], [6.076, 9.482, 22.244], [6.644, 5.197, 16.475], [7.452, 5.983, 20.782], [10.304, 0.388, 12.981], [8.568, 4.234, 20.502], [3.19, 2.515, 13.433], [3.638, 5.983, 22.308], [3.19, 6.364, 17.037], [7.455, 9.485, 20.78], [9.849, 5.547, 17.836], [8.851, 7.973, 13.73], [7.896, 9.219, 14.94], [7.513, 2.743, 18.769], [4.785, 7.728, 21.872], [2.2, 5.978, 20.784], [8.889, 9.484, 22.308], [10.806, 7.27, 18.181], [0.826, 5.985, 22.256], [7.452, 2.484, 20.787], [9.83, 9.155, 18.283], [10.712, 0.419, 16.332], [8.613, 0.455, 14.213], [3.82, 5.251, 15.456], [4.617, 7.626, 17.349], [7.179, 9.463, 18.697], [2.047, 10.127, 18.38], [2.024, 2.349, 18.62], [8.888, 2.483, 22.316], [6.076, 5.982, 22.249], [0.828, 2.48, 22.259], [3.316, 4.23, 20.499], [2.234, 7.598, 12.779], [7.38, 5.972, 18.727], [1.282, 10.34, 15.385], [4.897, 2.598, 18.253], [3.564, 1.457, 14.707], [4.959, 0.117, 17.432], [1.33, 4.214, 16.3], [10.552, 4.779, 15.532], [8.207, 8.111, 10.953], [4.828, 0.714, 14.365], [8.127, 0.232, 16.761], [8.662, 7.416, 12.237], [4.843, 3.948, 19.111], [0.789, 3.911, 18.174], [2.41, 4.117, 14.632], [8.375, 9.385, 17.641], [7.846, 8.149, 16.688]]}, "run_times": ["melt and quench of 2 cells with the learned potential PET-MAD, 64 runs (161 atoms): 1,920 to 4,810 s each on 4 vCPUs (AMD EPYC, Intel Xeon).", "r²SCAN relaxation, 128 runs (161 atoms): 111 to 1,269 s each on 16 vCPUs (AMD EPYC, Intel Xeon).", "HSE06 single point, 4 runs (161 atoms): 605 to 812 s each on 16 vCPUs (AMD EPYC, Intel Xeon)."]}